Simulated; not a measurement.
{"formula": "V4FeRh", "space_group": "P4/mmm", "property": "Bader charges", "method": {"name": "r²SCAN, with Bader's analysis of the density", "program": "our DFT code", "known_error": "In our tests on over 100 crystals, our DFT code's and VASP's mean charges of an element differed by 0.01 e in the median, and by about 0.3 e at most, in perchlorates, where our DFT code's match a calculation with all the electrons."}, "notes": ["Sites are numbered by element in the order of the structure's list, and are given only where an element's atoms differ by 0.05 e or more.", "A Bader charge is not an oxidation state: in a salt it's usually smaller, and in an alloy it also counts how the atoms share the space.", "Our own script averages the atoms' charges, and gives any maximum of the density on a bond between two like atoms of a non-metal or metalloid to those atoms.", "Electrons between the atoms, as in an electride, count as an atom's unless the density has a maximum there.", "The remaining notes are on the crystal's structure and ground state.", "r²SCAN puts the magnetic metals Cr, Fe and Co too low in energy beside many of their compounds, so one that has been made can seem unstable, most of all where that element is among its competing phases.", "r²SCAN can give a metal moments that are too large, or that the real one lacks, and can choose the wrong order."], "values": {"mean_charges_e": {"V": 0.52, "Fe": -0.83, "Rh": -1.25}, "charges_of_unlike_sites_e": {"V1": 0.56, "V2": 0.48}, "mean_basin_volumes_Å3": {"V": 11.5, "Fe": 14.9, "Rh": 18.3}}, "structure": {"cell": {"a": 2.97, "c": 8.973}, "sites": [["V", "2g", 0, 0, 0.3257], ["V", "2h", 0.5, 0.5, 0.1614], ["Fe", "1a", 0, 0, 0], ["Rh", "1d", 0.5, 0.5, 0.5]], "relaxed_in": "r²SCAN", "starting_structure": "a calculated one from the Alexandria database"}, "ground_state": {"method": "r²SCAN", "program": "our DFT code", "energy_above_hull_meV_per_atom": 71, "magnetic_order": "ferrimagnetic"}, "run_times": {"this_property": ["Our DFT code, r²SCAN single point with Bader charges (6 atoms, 1,152 k-points, spin-polarised): 76 s on 4 vCPUs (AMD EPYC)."]}}